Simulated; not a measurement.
{"formula": "LaMnO3", "space_group": "C2/c", "property": "magnetocrystalline anisotropy and orbital moments", "method": {"name": "r²SCAN with spin–orbit coupling, by second variation with a local stand-in for r²SCAN's exchange–correlation kernel in the spins' response", "program": "dft", "known_error": "On 20 ferromagnetic metals in our tests, given their measured structures and orders, it had the measured easy direction for 15 and the anisotropy constant within a factor of two for 10, but another order can reverse its sign."}, "notes": ["These values belong to the calculated collinear order, which may well not be the real one, and another order would have others.", "The finest k-mesh has 2,744 points, with 76 empty bands and a smearing of 0.1 eV.", "An element's sites are numbered as they come in the structure.", "The remaining notes are on the crystal's structure and ground state.", "r²SCAN+U can choose the wrong magnetic order, or give one to a crystal that really has none."], "caution": "The crystal's structure or ground state is in some doubt; see the notes after the results.", "structure": {"cell": {"a": 9.54, "b": 5.587, "c": 5.522, "beta": 124.76}, "sites": [["La", "4e", 0, 0.2429, 0.25], ["Mn", "4c", 0.25, 0.25, 0], ["O", "4e", 0, 0.6721, 0.25], ["O", "8f", 0.2073, -0.0017, 0.1969]], "relaxed_in": "r²SCAN+U (U = 1.7 eV on Mn)", "starting_structure": "a calculated one from the Alexandria database"}, "values": {"anisotropy_constant_MJ_per_m3": null}, "ground_state": {"method": "r²SCAN+U", "program": "dft", "energy_above_hull_meV_per_atom": 0, "magnetic_order": "ferromagnetic", "kind_of_order_is_decided_in_this_method": false}, "notes_on_the_results": {"notes": ["None of the figures below is given as a value, since it is an oxide or a halide that comes out as a metal, which is often false and then spoils the anisotropy.", "Spin–orbit coupling is added to the collinear state by second variation. In r²SCAN the spin moments within atomic spheres are Mn 3.37, O1 0.03, O2 0.04 μB. This calculation leaves out the U, so its moments and gap differ from the ground state's. The net spin moment gives μ₀M = 0.77 T.", "The easiest direction comes out as [0.49 0 1]. Spins along [1 0 −0.89] cost 0.041 meV per magnetic atom more, and along b, the hardest, 0.052. The barrier between the first two is K = 0.108 MJ/m³, to within about 0.004 from the k-points and their smearing.", "Orbital moments within atomic spheres, in second variation, with the spins along [0.49 0 1] and then along [1 0 −0.89], and positive where parallel to the atom's spin: Mn −0.012 and −0.011 μB.", "The remaining notes are on the crystal's structure and ground state.", "The crystal comes out as a metal with its U, which suits insulators: a U favours moments, and an order of charges or orbitals that would open a gap can be missed."]}, "run_times": {"this_property": ["r²SCAN single point with force-theorem magnetic anisotropy, 2 runs (10 atoms, 7×7×7 k-mesh, spin-polarised): 66 s and 3.9 min (14×14×14 k-mesh for the non-self-consistent bands) on 16 vCPUs (Intel Xeon).", "pymatgen, Ewald sums of magnetic dipoles: 1 s on 4 vCPUs (AMD EPYC).", "Together these used 79 vCPU-minutes."]}}